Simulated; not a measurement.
{"formula": "SrAuGa", "space_group": "P-6m2", "property": "relaxed structure and formation energy", "method": {"name": "r²SCAN", "program": "our DFT code", "known_error": "On alloys and other crystals with few anions or none in our tests, it missed measured formation enthalpies by 0.05 eV per atom and volumes by 1.5% on average. Its competing phases and elements may have used any of our builds. Put on one zero, their energies agreed within 0.13 meV per atom in nine of ten, but about one magnetic run in fifty ended in another state."}, "notes": ["The values with spin–orbit coupling rest on a further run, with no atom moved. All the others leave it out. In our tests on six compounds, our DFT code and VASP differed by 0.01 eV per atom on average in the coupling's effect on the formation energy.", "The hull is built from a list of measured and predicted phases of these elements, in the same method. Most of those were relaxed by a learned potential and then loosely by DFT, which in a few left the potential's cell as it was.", "In our tests the cohesive energies of 22 transition metals missed by 0.4 eV per atom on average, and a compound carries its elements' errors in proportion.", "The states at the Fermi level are averaged over about 0.1 eV.", "The formation energy is relative to fcc Sr (ferromagnetic in r²SCAN, unlike the real metal; the moments lower that metal by about 8 meV per Sr atom), fcc Au and α-Ga."], "values": {"formation_energy_eV_per_atom": -0.715, "energy_above_hull_meV_per_atom": 11, "cohesive_energy_eV_per_atom": 3.4, "band_gap_eV": 0.0, "states_at_fermi_level_per_eV_per_atom": 0.53, "unenhanced_sommerfeld_coefficient_mJ_per_K2_per_mol_of_atoms": 1.24, "density_g_per_cm3": 7.82, "volume_Å3_per_atom": 25.09, "magnetic_order": "none", "formation_energy_with_spin_orbit_eV_per_atom": -0.729, "band_gap_with_spin_orbit_eV": 0.0, "states_at_fermi_level_with_spin_orbit_per_eV_per_atom": 0.53, "dimensions_of_bonding": 3, "is_polar": false, "nearest_neighbours_Å": {"Au–Ga": 2.63, "Sr–Au": 3.36}, "neighbours": {"Sr": "6 Au at 3.36 Å and 6 Ga at 3.36 Å", "Au": "3 Ga at 2.63 Å and 6 Sr at 3.36 Å", "Ga": "3 Au at 2.63 Å and 6 Sr at 3.36 Å"}, "lowest_mixture_of_other_formulas": [{"formula": "Sr3Au4Ga2", "space_group": "C2/m", "share_of_atoms": 0.75, "formation_energy_eV_per_atom": -0.742, "structure_is_from": "OQMD"}, {"formula": "SrGa2", "space_group": "P6/mmm", "share_of_atoms": 0.25, "formation_energy_eV_per_atom": -0.602, "structure_is_from": "the Materials Project"}], "energy_above_that_mixture_meV_per_atom": -8}, "structure": {"cell": {"a": 4.547, "c": 4.205}, "sites": [["Sr", "1a", 0, 0, 0], ["Au", "1d", "1/3", "2/3", 0.5], ["Ga", "1f", "2/3", "1/3", 0.5]], "relaxed_in": "r²SCAN", "before_relaxation": {"source": "a calculated one from the Alexandria database", "space_group": "P-6m2", "cell": {"a": 4.619, "c": 4.163}, "sites": [["Sr", "1a", 0, 0, 0], ["Au", "1d", "1/3", "2/3", 0.5], ["Ga", "1f", "2/3", "1/3", 0.5]]}}, "notes_on_the_results": {"notes": ["DFT reaches this structure both by itself and after a learned potential has taken the relaxation's first steps. No distortion of lower symmetry was looked for, except any that an order of spins or orbitals brings, so the crystal may be unstable against one.", "The crystal lies 11 meV per atom above another structure of this formula, one from OQMD in space group Imm2. That structure has a formation energy of −0.726 eV per atom and 23.8 Å³ per atom, and is listed with 6 atoms in its primitive cell. On its own mesh of k-points, that structure's gap is zero in r²SCAN.", "No lower state came from starting with parallel or opposed spins."]}, "run_times": {"relaxation_and_ground_state": ["The learned potential PET-MAD, first guess at the structure, which DFT may not use (3 atoms): 15 s on 4 vCPUs (AMD EPYC).", "Our DFT code, r²SCAN single point, 11 runs: from 4 s (3 atoms, 640 k-points, light settings) to 35 s (6 atoms, 384 k-points, spin-polarised, light settings) on 4 vCPUs (AMD EPYC), summing to 1.9 min.", "Our DFT code, r²SCAN relaxation, 2 runs (3 atoms): 6 s (252 k-points, 4 steps) and 13 s (9×9×9 k-mesh, 6 steps) on 4 vCPUs (AMD EPYC).", "Our DFT code, r²SCAN relaxation (3 atoms, 3,600 k-points, 6 steps): 12 s on 16 vCPUs (AMD EPYC).", "Our DFT code, r²SCAN single point with band energies (3 atoms, 810 k-points, bands at 255 k-points): 11 s on 4 vCPUs (AMD EPYC).", "Our DFT code, r²SCAN single point with density of states (3 atoms, 2,366 k-points): 19 s on 4 vCPUs (AMD EPYC).", "Our DFT code, r²SCAN+SOC single point with density of states (3 atoms, 2,366 k-points): 12 s on 16 vCPUs (AMD EPYC).", "Together these used 18 vCPU-minutes."]}}